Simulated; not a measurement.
{"formula": "Cs3Ag2PbF9", "space_group": "P-3m1", "property": "band gap", "method": {"name": "HSE06, without phonons or spin–orbit coupling", "program": "dft", "known_error": "In our tests HSE06 left no gap in two magnets that are measured to have one of about 1 eV or more."}, "notes": ["The calculation keeps the crystal's symmetry, so it could miss a gap that needs orbitals or charges to order, or atoms to pair.", "The remaining notes are on the crystal's structure and ground state.", "Without a U, r²SCAN can turn an insulating oxide or halide with moments into a metal.", "r²SCAN can give a metal moments that are too large, or that the real one lacks, and can choose the wrong order."], "structure": {"cell": {"a": 6.411, "c": 7.92}, "sites": [["Cs", "1a", 0, 0, 0], ["Cs", "2d", "1/3", "2/3", 0.3144], ["Ag", "2d", "1/3", "2/3", 0.839], ["Pb", "1b", 0, 0, 0.5], ["F", "3e", 0.5, 0, 0], ["F", "6i", 0.1681, 0.8319, 0.6675]], "relaxed_in": "r²SCAN", "starting_structure": "a calculated one from the Alexandria database"}, "values": {"band_gap_eV": 0.0, "sizes_of_the_largest_moments_within_atomic_spheres_μB": {"Ag": 0.36, "F": 0.11}}, "ground_state": {"method": "r²SCAN", "program": "dft", "energy_above_hull_meV_per_atom": 16, "band_gap_eV": 0.0, "band_gap_with_spin_orbit_eV": 0.0, "magnetic_order": "antiferromagnetic"}, "notes_on_the_results": {"notes": ["The valence and conduction bands overlap, by at least 0.07 eV."]}, "run_times": {"this_property": ["HSE06 single point with band energies (30 atoms, 36 k-points, bands at 6 k-points, spin-polarised): 3.1 min on 32 vCPUs (Intel Xeon).", "PBEsol+U single point (30 atoms, 9 k-points, spin-polarised): 31 s on 4 vCPUs (Intel Xeon).", "HSE06 single point (30 atoms, 36 k-points, spin-polarised): 62 s on 16 vCPUs (AMD EPYC).", "Together these used 2.0 vCPU-hours."]}}